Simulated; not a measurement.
{"formula": "Ca2Cu", "space_group": "Pnma", "property": "surface energy and work function", "of": {"face": "(1 0 1)", "termination": "Ca, with Ca at 0.89 Å and Ca at 1.02 Å beneath it as cut"}, "method": {"name": "r²SCAN+rVV10 on a slab", "program": "dft", "known_error": "In our r²SCAN tests, work functions were 0.2 eV too low on average and up to 0.7 (37 faces of 16 crystals), and five elements' mean surface energies within 21% of measurement; compounds' are untested."}, "notes": ["The surface stress is rough: in our test on one face of a metal, it went from 0.8 to 1.9 N/m with the mesh and the thickness.", "Layers, chains or molecules can stay where the learned potential left them, with forces under the limit, so the outer atoms' moves are unsure.", "The cut breaks 18.5 Ca–Ca (3.72 to 3.83 Å) and 6.2 Ca–Cu (3.39 Å) bonds per nm², for the two new faces together.", "The slab is bare and stoichiometric. A learned potential (PET-OMat) chose its cut and starting positions, from which r²SCAN+rVV10 relaxed it. A reconstruction may have been missed, and no other thickness was tried."], "structure": {"cell": {"a": 6.053, "b": 4.128, "c": 14.454}, "sites": [["Ca", "4c", 0.1326, 0.25, 0.1646], ["Ca", "4c", 0.3649, 0.25, 0.909], ["Cu", "4c", 0.3952, 0.25, 0.5152]], "relaxed_in": "r²SCAN+rVV10", "starting_structure": "a calculated one from the Materials Project", "slab": {"atoms": 24, "thickness_A": 11.2, "surface_cell": {"a": 4.13, "b": 15.67, "gamma": 90.0}}}, "values": {"surface_energy_J_per_m2": 0.61, "work_function_eV": 2.76, "tensile_surface_stress_averaged_over_directions_N_per_m": 0.3, "outer_atoms_move_out_from_slab_middle_A": {"Ca": -0.11}}, "ground_state": {"method": "r²SCAN+rVV10", "program": "dft", "energy_above_hull_meV_per_atom": 0, "magnetic_order": "none"}, "run_times": {"this_property": ["The learned potential PET-OMat, first guess at the structure, which DFT may not use (12 atoms): 17 s on 4 vCPUs (AMD EPYC).", "The learned potential PET-OMat, screening and relaxations of candidate slabs, 3 runs (at most 112 atoms): from 48 s (1 face) to 3.2 min (14 faces) on 16 vCPUs (AMD EPYC), summing to 4.8 min.", "r²SCAN+rVV10 relaxation in a fixed cell, 4 runs (cell with vacuum): from 26 s (12 atoms, 54 k-points, 4 steps) to 72 s (24 atoms, 27 k-points, 4 steps) on 16 vCPUs (AMD EPYC), summing to 2.9 min.", "r²SCAN+rVV10 single point, 7 runs: from 21 s (12 atoms, 630 k-points) to 96 s (24 atoms, 56 k-points, cell with vacuum) on 16 vCPUs (AMD EPYC), summing to 5.1 min.", "Together these used 3.4 vCPU-hours.", "These runs were for 4 cuts of its faces together."]}}